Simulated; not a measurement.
{"formula": "Co2MnSn", "space_group": "Fm-3m", "property": "Raman spectrum", "method": {"name": "harmonic modes at Γ, from force constants by displacements in r²SCAN", "program": "The DFT code, with our own scripts for the modes and their symmetries", "known_error": "In our tests on 8 metals, half of 23 measured Raman lines were met within 2.1%, but three were 13 to 15% off."}, "notes": ["The lines' areas aren't calculated.", "Scattering by magnons is left out.", "The k-points can move a metal's low modes far: in our tests a denser mesh raised one by half in one metal, and made a large imaginary one real in another.", "The values leave out spin–orbit coupling.", "The remaining notes are on the crystal's structure and ground state.", "A non-collinear magnetic order, of which none was calculated, may be lower.", "r²SCAN can give a metal moments that are too large, or that the real one lacks, and can choose the wrong order."], "caution": "Some of these results are doubtful; see the notes after them.", "values": {"lines_allowed_by_symmetry": 1, "strongest_line_cm-1": 221, "strongest_line_percent_of_area": null, "strongest_line_efficiency_1e-9_per_cm_per_sr": null, "total_efficiency_1e-9_per_cm_per_sr": null, "lines": [{"frequency_cm-1": 221, "symmetry": "T2g", "kinetic_energy_and_motion": "Co 100%"}], "optical_modes_by_where_symmetry_allows_them": {"Raman": "T2g", "infrared": "2T1u"}}, "structure": {"cell": {"a": 5.951}, "sites": [["Co", "8c", 0.25, 0.25, 0.25], ["Mn", "4a", 0, 0, 0], ["Sn", "4b", 0.5, 0.5, 0.5]], "relaxed_in": "r²SCAN", "starting_structure": "a measured one from the Crystallography Open Database"}, "ground_state": {"method": "r²SCAN", "program": "dft", "energy_above_hull_meV_per_atom": 0, "magnetic_order": "ferromagnetic"}, "notes_on_the_results": {"notes": ["In r²SCAN the crystal has no gap, so any laser would be in resonance.", "A separate calculation of its harmonic spectrum, by frozen waves, found no imaginary mode at its own wavevectors."]}, "run_times": {"this_property": ["r²SCAN finite-difference Γ-point phonons with their ground state (4 atoms, 16×16×16 k-mesh, spin-polarised): 1.9 min on 16 vCPUs (AMD EPYC)."]}}